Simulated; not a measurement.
{"material": "amorphous SiO₂/largely crystalline HfO₂ with an oxide layer of 50% Lu and 50% Mo", "family": "dipole layers between amorphous silica and largely crystalline hafnia", "design": {"dopant": "Lu", "codopant": "Mo", "share": 50}, "added_cations_1e14_per_cm2": {"Lu": 3.63, "Mo": 3.63}, "method": "Learned potentials made this structure. NEP89 quenched the two films, and PET-MAD relaxed them, and then, with every mass set to 25 u, melted the middle of the stack at 5000 K, held it at 3200 K for 4.5 ps, cooled it to 1400 K in 9 ps and then to 100 K, and relaxed it. r²SCAN at 500 eV (PAW, Γ point, dipole correction) then relaxed it for up to 12 steps, towards 0.12 eV/Å. Atoms tagged 0 stayed where the potentials put them, and those tagged 2 moved as one body. The undoped stacks' and crystalline oxides' values were calculated beforehand in the DFT code, with the same PAW files. A threshold shift is the vacuum step of a blank, which is the same stack with a layer of HfO₂, less this stack's.", "check_against_measurements": "This method missed its check: for six elements, differences between mean shifts were 0.32 V off, where 0.25 was allowed and predicting no change gives 0.44. That supports a large change's direction, and not its size. The other quantities are unchecked. No measured shift was compared for Lu. No measured shift was compared for Mo.", "limits": "There is no silicon channel, gate metal or fixed charge, and the layer was put at the interface by hand. The potentials have no explicit long-range electrostatics. PET-MAD's energies favour large dipoles more than r²SCAN's do, so it probably exaggerates differences between layers. The slab's free faces can set its gap. The melt's height is fixed by an assumed volume for each oxide, which the added thickness mostly repeats.", "note": "This is one small glass. Its step scatters from glass to glass by 0.6 to 1.2 V, depending on the layer, so only the mean of many is a prediction. A state's shares are as the DFT code divides it among the atoms, and another division would give other shares.", "zero_of_the_shifts": "The blank only adds HfO₂ to HfO₂, which should shift nothing, yet its vacuum step lies 0.26 ± 0.05 V from that of the stack with no layer, for an unknown cause. So the zero of these shifts is unsure by about that much, and those from the blank were mostly more negative than the measured ones. This layer's mean shift is negative from the blank and positive from the stack with no layer, so the calculation doesn't show which way it moves a threshold.", "threshold_shift_of_all_cells_V": {"mean": -0.122, "standard_error": 0.081, "cells": 127, "mean_from_the_stack_with_no_layer": 0.147}, "r2SCAN": {"vacuum_step_hafnia_less_silica_eV": 0.448, "slab_gap_eV": 1.168, "highest_filled_state_shares": {"O": 0.94, "Si": 0.0, "Hf": 0.04, "Mo": 0.0, "Lu": 0.01}, "lowest_empty_state_shares": {"O": 0.38, "Si": 0.02, "Hf": 0.01, "Mo": 0.59, "Lu": 0.01}, "threshold_shift_V": -2.075, "largest_force_left_eV_per_angstrom": 0.12, "dopants": {"Lu": {"effective_coordination_number": 5.28, "oxygen_bond_angstrom": 2.202, "share_of_its_oxygens_on_Si": 0.41, "share_of_its_oxygens_on_Hf": 0.41}, "Mo": {"effective_coordination_number": 4.22, "oxygen_bond_angstrom": 1.806, "share_of_its_oxygens_on_Si": 0.39, "share_of_its_oxygens_on_Hf": 0.22}}, "Si_O_Si_bridges": 41, "oxygens_on_one_Si": 14, "O_O_bonds": 0}, "structure_from_the_learned_potentials": {"cell_angstrom": [10.5, 10.5, 30.0], "elements": "O O O Si O Si Si Si O O O O O O Si O Si Si O O O O O O Si O Si O O Si Si Si O Si O O O Si Si O O O O O O O O Si O O O Si O Si O O O O O O Si O Si O Si O Si O Si O Si O O O O O O O Hf O O O O O O Hf Hf Hf O Hf O Hf O O Hf O O O O O O O O O O Hf O O Hf O O O O Hf O Hf Hf O O O O Hf O Hf O O Hf O O O Hf Hf O O Hf Hf Hf Hf O Hf Hf O O Hf O O Mo O O O Mo Mo Mo Lu O O Lu Lu O O O O O O O O O O Lu O", "tags": "10100011111111100111100011000101010111110011101110101110000000100111000011211211212212221111122212121121122211221111222221211221111121222221222111111111111111111111111111", "positions_angstrom": [[5.345, 7.871, 11.569], [4.009, 0.845, 5.782], [0.92, 1.685, 10.991], [4.506, 9.771, 5.897], [3.148, 3.468, 6.25], [2.521, 4.906, 6.846], [3.48, 4.772, 9.744], [8.232, 3.102, 8.894], [1.368, 8.337, 10.036], [7.778, 8.58, 12.083], [1.858, 3.392, 12.799], [9.528, 7.867, 17.223], [10.42, 4.225, 11.399], [6.862, 7.814, 17.166], [4.873, 0.938, 11.69], [4.399, 2.02, 8.142], [7.486, 9.611, 6.089], [5.43, 2.603, 9.187], [3.572, 0.212, 11.173], [2.213, 3.983, 10.294], [5.895, 10.339, 12.359], [7.993, 0.663, 5.947], [10.472, 0.589, 6.332], [8.596, 8.468, 5.674], [6.426, 9.153, 11.442], [6.705, 5.812, 10.616], [9.773, 7.464, 6.23], [3.448, 8.718, 5.186], [9.188, 4.302, 8.36], [0.755, 9.038, 13.865], [3.411, 1.947, 6.845], [7.15, 4.486, 11.465], [0.634, 7.739, 5.341], [1.184, 3.203, 11.296], [2.069, 1.305, 7.503], [2.65, 6.04, 13.309], [8.208, 4.837, 12.64], [8.174, 8.78, 17.319], [9.784, 5.205, 12.51], [6.722, 3.012, 8.308], [2.666, 6.396, 6.138], [0.243, 10.16, 8.728], [9.787, 6.75, 12.038], [4.825, 3.92, 9.856], [7.527, 9.93, 16.364], [9.349, 5.873, 6.158], [6.224, 9.617, 9.909], [9.311, 8.235, 11.682], [9.272, 8.5, 10.1], [8.902, 1.745, 8.226], [5.678, 1.654, 10.468], [9.834, 4.478, 6.871], [0.078, 5.052, 13.926], [5.146, 3.307, 13.535], [7.904, 3.412, 10.48], [1.863, 9.152, 7.026], [10.144, 7.732, 7.807], [6.03, 9.548, 5.316], [9.42, 3.087, 6.066], [0.948, 4.583, 7.02], [9.185, 1.55, 6.626], [3.348, 5.159, 8.203], [5.417, 6.74, 10.306], [7.209, 9.273, 7.652], [2.166, 7.961, 5.912], [4.625, 1.91, 12.974], [0.079, 8.56, 9.126], [5.811, 4.06, 12.27], [1.078, 0.036, 7.388], [4.611, 9.432, 7.495], [5.838, 8.989, 8.45], [5.655, 7.423, 8.838], [0.612, 0.019, 14.581], [5.678, 2.452, 19.185], [1.702, 4.329, 24.762], [7.919, 5.567, 15.756], [5.369, 4.848, 17.028], [4.141, 0.82, 24.811], [9.868, 0.894, 19.377], [8.323, 4.258, 20.93], [1.737, 2.582, 22.805], [5.887, 4.278, 21.158], [1.701, 0.829, 24.758], [6.954, 7.823, 24.762], [0.619, 0.838, 21.133], [5.579, 4.323, 23.288], [0.33, 4.325, 23.286], [8.247, 6.072, 24.386], [0.539, 4.4, 21.088], [7.148, 2.548, 20.634], [5.363, 6.324, 14.551], [2.064, 6.117, 20.761], [5.061, 9.095, 14.816], [4.144, 4.322, 24.812], [5.578, 0.821, 23.289], [9.392, 0.824, 24.814], [1.362, 2.854, 15.407], [1.739, 9.573, 22.804], [0.63, 7.808, 21.138], [9.394, 4.324, 24.812], [8.43, 7.871, 20.901], [8.722, 6.054, 19.213], [9.71, 2.576, 22.996], [0.524, 2.567, 19.274], [10.438, 4.654, 17.409], [8.245, 9.571, 24.387], [9.715, 9.577, 22.998], [4.462, 2.571, 22.998], [7.231, 9.518, 20.708], [3.28, 6.124, 18.883], [6.989, 6.074, 22.803], [9.713, 6.074, 22.993], [4.452, 8.146, 17.278], [1.908, 4.988, 17.769], [0.514, 9.588, 19.258], [9.702, 4.242, 19.414], [8.244, 2.574, 24.389], [4.464, 9.57, 22.996], [6.99, 9.568, 22.805], [6.953, 4.326, 24.759], [1.703, 7.822, 24.756], [4.715, 0.641, 19.305], [1.74, 6.07, 22.8], [9.888, 7.773, 19.464], [0.821, 6.184, 19.129], [4.464, 6.071, 22.996], [0.328, 0.827, 23.288], [5.828, 0.72, 21.107], [3.133, 4.372, 20.937], [5.873, 6.172, 19.311], [1.975, 9.644, 20.645], [1.954, 2.728, 20.662], [9.395, 7.822, 24.808], [8.501, 9.432, 18.827], [0.33, 7.823, 23.284], [5.582, 7.821, 23.289], [2.994, 6.071, 24.384], [2.994, 2.573, 24.387], [4.144, 7.821, 24.812], [7.264, 6.053, 20.709], [2.995, 9.57, 24.386], [6.987, 2.572, 22.806], [6.95, 0.822, 24.759], [4.576, 7.793, 19.43], [8.372, 0.735, 20.767], [2.389, 0.613, 16.734], [0.998, 1.194, 15.991], [5.043, 0.324, 17.168], [10.331, 9.272, 12.455], [3.38, 9.536, 19.206], [2.12, 4.613, 14.155], [5.604, 9.266, 16.519], [6.223, 5.154, 15.572], [1.611, 10.173, 11.151], [2.247, 8.992, 13.17], [10.208, 1.054, 17.199], [4.68, 4.377, 19.339], [4.037, 7.838, 13.455], [1.916, 5.493, 15.802], [5.856, 7.872, 21.179], [6.273, 3.479, 14.715], [8.534, 2.585, 19.066], [3.122, 1.1, 20.515], [0.281, 7.812, 14.715], [5.911, 9.468, 19.178], [3.937, 6.124, 10.531], [3.162, 7.793, 20.931], [2.805, 3.45, 18.523], [10.01, 6.185, 15.892], [3.876, 3.973, 14.334]]}, "structure_after_r2SCAN": {"cell_angstrom": [10.5, 10.5, 30.0], "elements": "O O O Si O Si Si Si O O O O O O Si O Si Si O O O O O O Si O Si O O Si Si Si O Si O O O Si Si O O O O O O O O Si O O O Si O Si O O O O O O Si O Si O Si O Si O Si O Si O O O O O O O Hf O O O O O O Hf Hf Hf O Hf O Hf O O Hf O O O O O O O O O O Hf O O Hf O O O O Hf O Hf Hf O O O O Hf O Hf O O Hf O O O Hf Hf O O Hf Hf Hf Hf O Hf Hf O O Hf O O Mo O O O Mo Mo Mo Lu O O Lu Lu O O O O O O O O O O Lu O", "tags": "10100011111111100111100011000101010111110011101110101110000000100111000011211211212212221111122212121121122211221111222221211221111121222221222111111111111111111111111111", "positions_angstrom": [[5.374, 7.889, 11.56], [4.009, 0.845, 5.782], [0.958, 1.704, 10.97], [4.506, 9.771, 5.897], [3.148, 3.468, 6.25], [2.521, 4.906, 6.846], [3.499, 4.78, 9.743], [8.233, 3.103, 8.893], [1.408, 8.333, 9.995], [7.805, 8.578, 12.075], [1.893, 3.441, 12.757], [9.547, 8.018, 17.12], [10.438, 4.247, 11.368], [6.885, 7.972, 17.107], [4.925, 0.954, 11.676], [4.399, 2.02, 8.142], [7.486, 9.611, 6.089], [5.444, 2.615, 9.17], [3.634, 0.221, 11.137], [2.231, 3.979, 10.252], [5.971, 10.379, 12.33], [7.993, 0.663, 5.947], [10.472, 0.589, 6.332], [8.596, 8.468, 5.674], [6.458, 9.165, 11.436], [6.732, 5.828, 10.608], [9.773, 7.464, 6.23], [3.448, 8.718, 5.186], [9.188, 4.302, 8.36], [0.807, 9.125, 13.834], [3.411, 1.947, 6.845], [7.176, 4.502, 11.461], [0.634, 7.739, 5.341], [1.21, 3.228, 11.285], [2.069, 1.305, 7.503], [2.678, 6.059, 13.247], [8.243, 4.861, 12.621], [8.197, 8.934, 17.243], [9.82, 5.23, 12.489], [6.733, 3.02, 8.283], [2.666, 6.396, 6.138], [0.243, 10.16, 8.728], [9.829, 6.776, 12.022], [4.852, 3.94, 9.828], [7.548, 10.068, 16.261], [9.349, 5.873, 6.158], [6.238, 9.622, 9.898], [9.342, 8.259, 11.683], [9.301, 8.506, 10.098], [8.902, 1.745, 8.226], [5.714, 1.674, 10.446], [9.834, 4.478, 6.871], [0.116, 5.098, 13.902], [5.178, 3.321, 13.526], [7.908, 3.416, 10.471], [1.863, 9.152, 7.026], [10.144, 7.732, 7.807], [6.03, 9.548, 5.316], [9.42, 3.087, 6.066], [0.948, 4.583, 7.02], [9.185, 1.55, 6.626], [3.348, 5.159, 8.203], [5.438, 6.748, 10.314], [7.209, 9.273, 7.652], [2.166, 7.961, 5.912], [4.665, 1.921, 12.959], [0.098, 8.56, 9.125], [5.832, 4.074, 12.252], [1.078, 0.036, 7.388], [4.611, 9.432, 7.495], [5.838, 8.989, 8.45], [5.655, 7.423, 8.838], [0.69, 0.106, 14.544], [5.729, 2.626, 19.087], [1.759, 4.512, 24.68], [7.959, 5.668, 15.659], [5.438, 4.976, 16.968], [4.198, 1.003, 24.73], [9.914, 1.067, 19.323], [8.376, 4.432, 20.855], [1.794, 2.765, 22.724], [5.943, 4.455, 21.068], [1.758, 1.012, 24.677], [7.01, 8.007, 24.681], [0.673, 1.01, 21.046], [5.635, 4.506, 23.207], [0.387, 4.509, 23.205], [8.304, 6.255, 24.305], [0.595, 4.579, 21.006], [7.193, 2.722, 20.553], [5.396, 6.352, 14.452], [2.123, 6.302, 20.698], [5.097, 9.17, 14.721], [4.2, 4.505, 24.731], [5.635, 1.004, 23.208], [9.448, 1.008, 24.733], [1.414, 2.986, 15.32], [1.796, 9.757, 22.723], [0.685, 7.993, 21.05], [9.451, 4.507, 24.73], [8.487, 8.056, 20.819], [8.769, 6.225, 19.134], [9.767, 2.76, 22.915], [0.568, 2.736, 19.197], [10.508, 4.814, 17.334], [8.302, 9.755, 24.306], [9.772, 9.76, 22.917], [4.519, 2.755, 22.917], [7.271, 9.698, 20.629], [3.338, 6.315, 18.787], [7.045, 6.258, 22.722], [9.77, 6.257, 22.912], [4.484, 8.321, 17.2], [1.979, 5.175, 17.726], [0.56, 9.763, 19.168], [9.751, 4.411, 19.358], [8.301, 2.757, 24.308], [4.52, 9.754, 22.915], [7.046, 9.751, 22.724], [7.01, 4.509, 24.678], [1.76, 8.006, 24.674], [4.757, 0.823, 19.207], [1.796, 6.254, 22.718], [9.935, 7.943, 19.396], [0.863, 6.35, 19.066], [4.52, 6.255, 22.915], [0.384, 1.01, 23.207], [5.876, 0.901, 21.008], [3.186, 4.556, 20.852], [5.924, 6.351, 19.23], [2.022, 9.82, 20.564], [2.008, 2.907, 20.59], [9.452, 8.005, 24.727], [8.54, 9.594, 18.735], [0.387, 8.006, 23.202], [5.638, 8.004, 23.208], [3.051, 6.254, 24.303], [3.05, 2.756, 24.306], [4.2, 8.004, 24.731], [7.315, 6.231, 20.631], [3.052, 9.753, 24.305], [7.044, 2.755, 22.725], [7.007, 1.006, 24.678], [4.631, 7.976, 19.351], [8.427, 0.906, 20.694], [2.394, 0.785, 16.757], [1.036, 1.325, 15.937], [5.062, 0.48, 17.048], [10.352, 9.32, 12.433], [3.426, 9.715, 19.126], [2.149, 4.65, 14.142], [5.64, 9.42, 16.429], [6.273, 5.215, 15.494], [1.661, 10.187, 11.125], [2.28, 9.068, 13.108], [10.221, 1.227, 17.096], [4.742, 4.552, 19.261], [4.054, 7.865, 13.453], [2.012, 5.607, 15.728], [5.913, 8.06, 21.086], [6.306, 3.507, 14.698], [8.578, 2.756, 18.992], [3.171, 1.284, 20.42], [0.372, 7.882, 14.671], [5.958, 9.657, 19.078], [3.96, 6.129, 10.53], [3.222, 7.97, 20.853], [2.851, 3.622, 18.439], [10.022, 6.298, 15.868], [3.9, 3.999, 14.292]]}, "run_times": ["melt and quench of 2 cells with the learned potential PET-MAD, 64 runs (170 atoms): 2,502 to 6,261 s each on 4 vCPUs (AMD EPYC, Intel Xeon).", "r²SCAN relaxation, 128 runs (170 atoms): 121 to 1,230 s each on 16 vCPUs (AMD EPYC, Intel Xeon).", "HSE06 single point, 4 runs (170 atoms): 420 to 879 s each on 16 vCPUs (AMD EPYC)."]}